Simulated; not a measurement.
{"formula": "Ca2NiPd4Ge3", "space_group": "P-4m2", "property": "magnetic ground state among collinear orders", "method": {"name": "r²SCAN", "program": "dft", "known_error": "On metals of V to Ni other than oxides and halides in our tests, it told rightly whether a magnet has a net moment or is an antiferromagnet in 82 of 96, made strong magnets' net moments 14% too large on average, and gave moments to 13 of 22 that have no magnetic order. Its competing phases and elements may have used any of our builds. Put on one zero, their energies agreed within 0.13 meV per atom in nine of ten, but about one magnetic run in fifty ended in another state."}, "notes": ["The moments are spins alone, and a site's is that within a sphere whose radius is about 0.4 of its atom's shortest bond.", "Plain r²SCAN's moments in the antiferromagnetic metals that we tested were about right where the measured ones are large, but 1 to 2 μB too high where those are about 2 μB or less. Plain r²SCAN also gives moments, small or large, to many metals that have no magnetic order."], "caution": "Some of these results are doubtful; see the notes after them.", "values": {"magnetic_order": "antiferromagnetic", "kind_of_order_is_decided_in_this_method": false, "net_moment_μB_per_formula_unit": 0.0, "site_moments_μB": {"Ni": [0.21, -0.21]}, "list_of_orders": [{"order": "the ground state's order (spins opposed in all of the Ni–Ni pairs at 10.56 Å)", "energy_meV_per_magnetic_atom": -2.1}, {"order": "no moments", "energy_meV_per_magnetic_atom": 0}]}, "structure": {"cell": {"a": 4.135, "c": 10.562}, "sites": [["Ca", "2g", 0, 0.5, 0.241], ["Ni", "1a", 0, 0, 0], ["Pd", "1c", 0.5, 0.5, 0.5], ["Pd", "1d", 0, 0, 0.5], ["Pd", "2g", 0, 0.5, 0.8649], ["Ge", "1b", 0.5, 0.5, 0], ["Ge", "2g", 0, 0.5, 0.6345]], "relaxed_in": "r²SCAN", "starting_structure": "a calculated one from the Alexandria database"}, "ground_state": {"method": "r²SCAN", "program": "dft", "energy_above_hull_meV_per_atom": 98}, "notes_on_the_results": {"notes": ["By their coarse meshes of k-points, the list's energies can be several meV off.", "The magnetic order is undecided, since the lowest states are too close to rank with confidence. The values are for one of them. Spins are parallel out to 9.25 Å, and opposed in all of the Ni–Ni pairs at 10.56 Å and in all at 11.34 Å. The spins form alternating (001) layers, 10.6 Å apart. Only some starts reach its moments, and DFT often gives such a metal moments that the real one lacks, so this one's may not be real.", "This is the lowest state found from eight collinear starts. The list's distances and energies, per Ni, are from rougher runs with fewer k-points, on the structure relaxed from parallel spins. With the full k-points, and relaxed only where that promised a gain, this state lies 0.4 meV per Ni below the state without moments. Relaxing this order promised next to no gain, so its structure is the one to which the parallel start relaxed."]}}